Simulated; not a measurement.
{"formula": "Zr4Ru3Zn", "space_group": "Pmmm", "property": "Bader charges", "method": {"name": "r²SCAN, with Bader's analysis of the density", "program": "our DFT code", "known_error": "In our tests on over 100 crystals, our DFT code's and VASP's mean charges of an element differed by 0.01 e in the median, and by about 0.3 e at most, in perchlorates, where our DFT code's match a calculation with all the electrons."}, "notes": ["Sites are numbered by element in the order of the structure's list, and are given only where an element's atoms differ by 0.05 e or more.", "A Bader charge is not an oxidation state: in a salt it's usually smaller, and in an alloy it also counts how the atoms share the space.", "Our own script averages the atoms' charges, and gives any maximum of the density on a bond between two like atoms of a non-metal or metalloid to those atoms.", "Electrons between the atoms, as in an electride, count as an atom's unless the density has a maximum there."], "values": {"mean_charges_e": {"Zr": 1.48, "Ru": -1.67, "Zn": -0.92}, "charges_of_unlike_sites_e": {"Zr1": 1.56, "Zr2": 1.41, "Zr3": 1.48, "Ru1": -1.58, "Ru2": -1.71}, "mean_basin_volumes_Å3": {"Zr": 13.8, "Ru": 22.5, "Zn": 18.1}}, "structure": {"cell": {"a": 3.27, "b": 4.63, "c": 9.288}, "sites": [["Zr", "1a", 0, 0, 0], ["Zr", "1c", 0, 0, 0.5], ["Zr", "2r", 0, 0.5, 0.2459], ["Ru", "1f", 0.5, 0.5, 0], ["Ru", "2s", 0.5, 0, 0.2492], ["Zn", "1h", 0.5, 0.5, 0.5]], "relaxed_in": "r²SCAN", "starting_structure": "a calculated one from the Alexandria database"}, "ground_state": {"method": "r²SCAN", "program": "our DFT code", "energy_above_hull_meV_per_atom": 24, "magnetic_order": "none"}, "run_times": {"this_property": ["Our DFT code, r²SCAN single point with Bader charges (8 atoms, 616 k-points): 32 s on 4 vCPUs (AMD EPYC)."]}}